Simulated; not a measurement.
{"formula": "FeSe", "space_group": "P4/nmm", "property": "relaxed structure and ground state", "method": {"name": "MS2", "program": "VASP 6.6.1", "in_general": "The crystal is relaxed with density functional theory in VASP, a plane-wave PAW code, using MS2, a meta-GGA functional, with spin. DFT starts from a learned potential's guess (PET-MAD or PET-OMat) where that lies near the starting structure, and from the starting structure too where the guess goes far. A few collinear magnetic orders are tried wherever a moment survives, and the relaxation keeps the starting symmetry unless such an order lowers it. All this is at 0 K, for perfectly ordered crystals, without zero-point energy, spin–orbit coupling, a Hubbard U or long-range dispersion forces. VASP gives the energies, forces and stresses, and our own optimiser moves the atoms and the cell, with the stress corrected for the finite cutoff. In our tests, runs on one structure settled in states up to 0.17 eV per atom apart, and volumes were up to 8% too small."}, "values": {"volume_Å3_per_atom": 21.54, "density_g_per_cm3": 5.2, "formation_energy_eV_per_atom": -0.296, "band_gap_eV": 0.59, "least_direct_gap_eV": 0.61, "magnetic_order": "antiferromagnetic", "net_spin_moment_μB_per_formula_unit": 0.0, "largest_atomic_spin_moment_μB": 2.83}, "structure": {"origin_choice": 2, "cell": {"a": 3.832, "c": 5.868}, "sites": [["Fe", "2a", 0.75, 0.25, 0], ["Se", "2c", 0.25, 0.25, 0.2484]], "relaxed_in": "MS2", "starting_structure": "a measured one from the Crystallography Open Database", "before_relaxation": {"space_group": "P4/nmm", "origin_choice": 2, "cell": {"a": 3.774, "c": 5.522}, "sites": [["Fe", "2a", 0.75, 0.25, 0], ["Se", "2c", 0.25, 0.25, 0.2653]]}}, "measured": ["Measured at 295 K: a = 3.774 Å and c = 5.522 Å (Greenfield et al., Chemistry of Materials, 2014; COD 4002152). The relaxed volume is 9.6% larger. In the measured cell, the relaxed fractional coordinates put every atom within 0.10 Å of its measured place."], "notes_on_the_results": {"notes": ["Relaxed FeSe: space group P4/nmm, 4 atoms in the primitive cell, 21.54 Å³ per atom, 5.20 g/cm³", "Neighbours: Fe has 4 Se at 2.41 Å and 4 Fe at 2.71 Å [FeSe₄ tetrahedron, angles 105 to 112°]. Se has 4 Fe at 2.41 Å.", "The strongest bonds, judged by their lengths, form layers, and the shortest contact between those is Se–Se at 4.01 Å.", "DFT ends in this structure both from the starting structure and from a learned potential's guess.", "Formation energy: −0.296 eV per atom, from ferromagnetic bcc Fe (space group Im-3m) and trigonal Se (space group P3_121).", "Magnetism: antiferromagnetic, with no net moment. Spins are opposed in half of the Fe–Fe pairs at 2.71 Å and in all at 3.83 Å. The spins form alternating (111) layers, 2.5 Å apart. The moments within atomic spheres, whose radii are about 0.4 of each atom's shortest bond and so grow with it, are Fe ±2.83 μB.", "This is the lowest state found from 29 collinear starts. On one structure close to the final one, rougher runs with fewer k-points give the states these energies in meV per Fe, by the share of Fe–Fe pairs that are opposed: this order (half at 2.71 Å, all at 3.83 Å and all at 5.87 Å), −442; half at 2.71 Å, all at 3.83 Å and none at 5.87 Å, −441; all at 2.71 Å, none at 3.83 Å and all at 5.87 Å, −369; all at 2.71 Å, none at 3.83 Å and none at 5.87 Å, −369; parallel, 0. With each relaxed and with the full k-points, this state lies 35 meV per Fe below parallel spins. The list leaves out further states, from −307 up. In the list, the state at 0 is a metal.", "This order strains the crystal by up to 2.2%, which is averaged out in the structure above.", "Band gap (MS2): 0.59 eV, indirect. The least direct gap is 0.61 eV. That is in the zone of the magnetic cell, which is twice as large as the crystal's primitive cell and folds its bands."]}, "run_times": {"this_calculation": ["VASP, MS2 single point, 34 runs (light settings): from 83 s (4 atoms, 75 k-points, spin-polarised) to 3.0 h (8 atoms, 144 k-points, spin-polarised) on 4 vCPUs (AMD EPYC), summing to 11 h.", "VASP, MS2 single point, 4 runs (spin-polarised, light settings): from 4.3 min (8 atoms, 144 k-points) to 15 min (16 atoms, 96 k-points) on 16 vCPUs, summing to 38 min.", "The learned potential PET-OMat, finite-difference Hessian to precondition DFT's relaxation, 20 runs: from 7 s (4 atoms) to 13 s (8 atoms) on 4 vCPUs, summing to 3.3 min.", "VASP, MS2 relaxation, 18 runs: from 6.1 min (4 atoms, 1,440 k-points, 4 steps) to 4.3 h (8 atoms, 128 k-points, spin-polarised, 13 steps) on 16 vCPUs, summing to 11 h.", "VASP, MS2 relaxation, 2 runs (4 atoms, 294 k-points): 11 min (5 steps) and 23 min (10 steps) on 4 vCPUs (AMD EPYC).", "VASP, MS2 single point with band energies (8 atoms, 128 k-points, bands at 143 k-points, spin-polarised): 24 min on 16 vCPUs (AMD EPYC).", "Together these used 244 vCPU-hours."]}}